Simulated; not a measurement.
{"formula": "LaAu2Si2", "space_group": "I4/mmm", "property": "electron–phonon coupling and superconductivity", "method": {"name": "Harmonic phonons and their coupling to the electrons by linear response in r²SCAN, without spin–orbit coupling, and then the isotropic Eliashberg equations, with an assumed μ* of 0.13, the conventional value (arXiv:cond-mat/9604124), which we take at the phonons' root mean square energy", "program": "dft", "known_error": "In our tests on 39 superconductors it gave 0.3 to 5.5 times the measured transition temperature, and typically 1.3 times, on 20 its λ was typically 1.5 times the value inferred from experiment, and a few metals that hardly superconduct, or don't, got transitions of up to 12 K."}, "notes": ["The mesh of phonons stands for a supercell 12 Å wide. The electrons' smearing of 0.4 eV, with which the phonons were calculated, can hide a weak charge-density wave. For the sums over the Fermi surface, the phonons and their coupling were interpolated onto a much denser mesh.", "Spin–orbit coupling is left out, which may matter with Au.", "A transition temperature of zero means that none was found down to 0.1 K."], "values": {"electron_phonon_coupling_lambda": 0.35, "lambda_by_the_element_that_moves": {"La": 0.06, "Au": 0.19, "Si": 0.1}, "three_lowest_branches_share_of_lambda_percent": 30, "most_strongly_coupled_share_of_the_zone_that_gives_half_of_lambda_percent": 42, "superconducting_temperature_K": 0.0, "superconducting_temperature_at_other_mu_star_K": {"0.10": 0.22, "0.16": 0}, "superconducting_temperature_anisotropic_K": 0.0, "sommerfeld_coefficient_with_phonon_enhancement_mJ_per_K2_per_mol_of_formula_units": 4.2, "states_of_both_spins_at_fermi_level_per_eV_per_atom": 0.26, "plasma_energy_eV": 4.9, "root_mean_square_fermi_speed_1e6_m_per_s": 0.83, "coupling_weighted_logarithmic_mean_phonon_energy_meV": 12, "coupling_weighted_root_mean_square_phonon_energy_meV": 20, "lambda_times_mean_square_phonon_energy_meV2": 140, "phonon_energy_below_which_half_of_lambda_lies_meV": 9.0, "highest_phonon_energy_meV": 51}, "structure": {"cell": {"a": 4.374, "c": 10.238}, "sites": [["La", "2a", 0, 0, 0], ["Au", "4d", 0, 0.5, 0.25], ["Si", "4e", 0, 0, 0.3844]], "relaxed_in": "r²SCAN", "starting_structure": "a measured one from the Crystallography Open Database"}, "ground_state": {"method": "r²SCAN", "program": "dft", "energy_above_hull_meV_per_atom": 0, "magnetic_order": "none"}, "notes_on_the_results": {"notes": ["With an eighth of the points on the mesh for the Fermi surface, λ comes out within 1%. The full mesh's density of states is within 3% of the converged one. The phonons' own mesh wasn't refined. At q = (0.5, 0, 0.5) in the reciprocal axes of the cell that is given, where a distortion would double the primitive cell, the phonons are merely interpolated, so an instability there could be missed."]}, "run_times": {"this_property": ["r²SCAN single point, 2 runs (5 atoms): 5 s (128 k-points) and 9 s (864 k-points) on 4 vCPUs (AMD EPYC).", "r²SCAN relaxation (5 atoms, 400 k-points, 3 steps): 8 s on 4 vCPUs (AMD EPYC).", "r²SCAN DFPT electron–phonon coupling with its ground state, Boltzmann resistivity and Eliashberg equations (5 atoms, 432 k-points, 16-point q-mesh, 8,192-point fine k- and q-mesh): 46 min on 16 vCPUs (AMD EPYC).", "Together these used 12 vCPU-hours."]}}